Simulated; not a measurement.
{"material": "amorphous SiO₂/largely crystalline HfO₂ with an oxide layer of 75% Ge and 25% Y", "family": "dipole layers between amorphous silica and largely crystalline hafnia", "design": {"dopant": "Ge", "codopant": "Y", "share": 25}, "added_cations_1e14_per_cm2": {"Ge": 5.44, "Y": 1.81}, "method": "Learned potentials made this structure. NEP89 quenched the two films, and PET-MAD relaxed them, and then, with every mass set to 25 u, melted the middle of the stack at 5000 K, held it at 3200 K for 4.5 ps, cooled it to 1400 K in 9 ps and then to 100 K, and relaxed it. r²SCAN at 500 eV (PAW, Γ point, dipole correction) then relaxed it for up to 12 steps, towards 0.12 eV/Å. Atoms tagged 0 stayed where the potentials put them, and those tagged 2 moved as one body. The undoped stacks' and crystalline oxides' values were calculated beforehand in the DFT code, with the same PAW files. A threshold shift is the vacuum step of a blank, which is the same stack with a layer of HfO₂, less this stack's.", "check_against_measurements": "This method missed its check: for six elements, differences between mean shifts were 0.32 V off, where 0.25 was allowed and predicting no change gives 0.44. That supports a large change's direction, and not its size. The other quantities are unchecked. No measured shift was compared for Ge. Measured with Y alone, in other stacks: −0.14 V for 0.1 nm of its oxide, and −0.22 V for 0.7 nm (Zheng et al., IEEE Transactions on Electron Devices, 2022).", "limits": "There is no silicon channel, gate metal or fixed charge, and the layer was put at the interface by hand. The potentials have no explicit long-range electrostatics. PET-MAD's energies favour large dipoles more than r²SCAN's do, so it probably exaggerates differences between layers. The slab's free faces can set its gap. The melt's height is fixed by an assumed volume for each oxide, which the added thickness mostly repeats.", "note": "This is one small glass. Its step scatters from glass to glass by 0.6 to 1.2 V, depending on the layer, so only the mean of many is a prediction. A state's shares are as the DFT code divides it among the atoms, and another division would give other shares.", "zero_of_the_shifts": "The blank only adds HfO₂ to HfO₂, which should shift nothing, yet its vacuum step lies 0.26 ± 0.05 V from that of the stack with no layer, for an unknown cause. So the zero of these shifts is unsure by about that much, and those from the blank were mostly more negative than the measured ones. This layer's mean shift is negative from the blank and positive from the stack with no layer, so the calculation doesn't show which way it moves a threshold.", "threshold_shift_of_all_cells_V": {"mean": -0.084, "standard_error": 0.071, "cells": 126, "mean_from_the_stack_with_no_layer": 0.177}, "r2SCAN": {"vacuum_step_hafnia_less_silica_eV": -1.939, "slab_gap_eV": 3.695, "highest_filled_state_shares": {"O": 0.95, "Si": 0.03, "Hf": 0.02, "Y": 0.0, "Ge": 0.0}, "lowest_empty_state_shares": {"O": 0.55, "Si": 0.01, "Hf": 0.22, "Y": 0.03, "Ge": 0.19}, "threshold_shift_V": 0.162, "largest_force_left_eV_per_angstrom": 0.102, "dopants": {"Ge": {"effective_coordination_number": 4.29, "oxygen_bond_angstrom": 1.792, "share_of_its_oxygens_on_Si": 0.24, "share_of_its_oxygens_on_Hf": 0.88}, "Y": {"effective_coordination_number": 4.0, "oxygen_bond_angstrom": 2.184, "share_of_its_oxygens_on_Si": 0.33, "share_of_its_oxygens_on_Hf": 0.67}}, "Si_O_Si_bridges": 42, "oxygens_on_one_Si": 13, "O_O_bonds": 0}, "structure_from_the_learned_potentials": {"cell_angstrom": [10.5, 10.5, 30.0], "elements": "O O Si O Si Si Si O O O O Si O O O O O O O Si O Si O Si O Si Si O O Si O Si O O O O O Si O O Si O Si Si O O Si O O O O Si Si O O O Si O Si O O O O O O O O Si O Si Si O O O O O Hf O O Hf Hf Hf O O Hf O O O O O Hf O O Hf Hf Hf Hf O O O O O Hf O Hf O O O Hf O O O O O O O Hf Hf Hf Hf Hf O Hf Hf O O O O O O Hf O O Hf O O O Hf O O Hf O O O Y O O Ge O O O O O Ge Ge O O O O Y Ge Ge O O Ge O O", "tags": "10101110010010010110101010010010010000111011101000000100111001110110001011212111111121122221121212111121122121122222111111212111111121111221111111111111111111111111111", "positions_angstrom": [[3.359, 1.193, 10.212], [4.858, 1.587, 7.863], [5.022, 6.888, 9.758], [4.294, 5.002, 6.941], [0.273, 1.941, 13.077], [2.705, 0.676, 11.624], [1.764, 8.77, 13.189], [9.667, 4.363, 6.346], [8.791, 8.791, 8.489], [4.027, 0.689, 12.712], [9.619, 6.216, 8.009], [8.195, 3.984, 6.966], [4.185, 5.96, 10.759], [8.882, 0.385, 5.394], [7.023, 5.058, 6.61], [1.623, 1.771, 12.174], [2.601, 3.229, 6.13], [5.635, 0.661, 14.508], [8.053, 2.299, 10.777], [2.325, 1.642, 6.23], [0.247, 8.379, 12.639], [7.65, 1.052, 6.24], [1.712, 7.386, 14.343], [9.894, 7.629, 8.745], [7.537, 9.858, 15.802], [5.708, 5.776, 7.198], [1.197, 8.036, 6.47], [10.111, 4.064, 10.341], [0.794, 8.129, 8.067], [0.125, 5.529, 6.915], [5.94, 7.997, 10.596], [8.999, 10.402, 8.495], [2.305, 1.253, 7.834], [9.982, 5.884, 12.361], [0.942, 1.291, 5.488], [7.701, 0.554, 7.792], [5.988, 5.991, 8.786], [3.509, 1.893, 8.74], [7.339, 10.247, 11.515], [8.189, 7.795, 12.085], [3.46, 4.993, 11.838], [0.524, 9.231, 5.617], [6.859, 8.694, 11.768], [6.521, 0.637, 15.914], [10.316, 3.521, 12.833], [8.339, 3.732, 8.563], [0.304, 4.593, 11.694], [3.242, 3.494, 8.75], [4.696, 9.592, 7.306], [5.389, 7.23, 6.536], [7.774, 2.646, 6.187], [4.857, 0.524, 6.605], [4.173, 8.086, 7.214], [7.678, 4.851, 10.984], [3.883, 7.493, 8.708], [3.593, 0.827, 5.621], [8.488, 3.764, 10.155], [2.065, 9.72, 11.727], [9.763, 7.439, 11.851], [1.544, 5.079, 7.575], [6.196, 0.616, 5.707], [9.897, 5.142, 15.941], [4.162, 3.547, 11.932], [10.113, 7.394, 10.298], [0.556, 6.672, 5.849], [9.386, 0.28, 10.002], [1.86, 4.87, 11.5], [10.387, 0.167, 5.974], [2.803, 8.039, 6.353], [2.924, 4.26, 7.345], [8.553, 0.845, 11.264], [10.269, 0.291, 7.585], [4.968, 2.899, 21.474], [8.404, 1.08, 21.824], [6.094, 4.597, 22.782], [7.524, 7.02, 16.561], [1.82, 6.344, 23.759], [5.033, 6.371, 21.302], [7.265, 3.193, 20.031], [1.021, 6.866, 16.023], [3.557, 1.544, 18.0], [6.573, 2.614, 18.141], [9.552, 0.993, 12.538], [8.495, 8.018, 21.836], [9.505, 1.095, 23.537], [7.682, 6.214, 20.201], [2.941, 8.18, 20.074], [6.093, 1.097, 22.789], [8.291, 2.845, 23.883], [3.149, 8.095, 23.72], [6.982, 6.35, 22.164], [2.658, 1.11, 16.228], [3.6, 5.736, 13.257], [1.82, 9.841, 23.762], [4.079, 8.063, 21.901], [6.983, 2.846, 22.164], [8.841, 4.484, 19.759], [8.289, 6.339, 23.879], [2.223, 6.777, 17.882], [7.627, 0.882, 18.53], [7.443, 9.408, 20.197], [2.757, 1.211, 20.066], [9.506, 4.595, 23.524], [3.495, 8.515, 13.196], [5.941, 10.104, 19.058], [3.145, 1.093, 23.71], [0.068, 2.837, 22.82], [9.887, 7.994, 15.706], [6.983, 9.847, 22.167], [8.542, 4.473, 21.785], [2.58, 6.413, 21.882], [8.288, 9.841, 23.89], [0.067, 6.343, 22.823], [0.067, 9.841, 22.832], [6.092, 8.097, 22.791], [0.78, 4.59, 24.597], [4.064, 4.642, 21.882], [4.084, 1.172, 21.891], [1.754, 6.416, 19.875], [8.87, 7.817, 19.802], [5.029, 2.559, 13.417], [1.801, 8.848, 16.617], [9.505, 8.095, 23.532], [4.76, 6.935, 14.225], [3.147, 4.597, 23.709], [5.419, 8.364, 18.286], [10.003, 2.582, 19.098], [2.631, 9.885, 21.845], [4.52, 8.792, 15.436], [5.199, 1.53, 19.301], [3.744, 8.18, 17.286], [3.327, 9.993, 18.432], [0.779, 1.095, 24.606], [9.641, 0.605, 18.646], [2.051, 4.732, 16.108], [4.322, 6.228, 16.167], [0.57, 10.226, 19.7], [1.819, 2.842, 23.757], [0.778, 8.089, 24.604], [5.045, 9.888, 21.068], [1.523, 3.128, 20.072], [0.232, 7.578, 20.264], [2.938, 4.608, 20.06], [2.512, 2.852, 21.899], [0.606, 3.078, 16.416], [6.429, 6.081, 13.926], [4.605, 3.436, 17.507], [1.409, 10.429, 15.892], [9.488, 6.187, 18.421], [7.799, 4.318, 17.786], [1.986, 2.814, 18.164], [5.412, 0.481, 17.108], [5.954, 8.727, 13.155], [8.586, 5.684, 16.987], [2.268, 9.894, 19.977], [7.163, 2.082, 16.209], [0.476, 1.932, 14.66], [0.06, 0.661, 16.887], [4.296, 3.547, 14.9], [7.872, 4.825, 13.073], [8.456, 8.546, 16.48], [4.626, 9.793, 13.816], [8.959, 9.049, 18.099], [6.841, 3.022, 13.331], [3.804, 4.501, 16.255], [0.376, 4.78, 20.197], [1.492, 10.063, 14.194]]}, "structure_after_r2SCAN": {"cell_angstrom": [10.5, 10.5, 30.0], "elements": "O O Si O Si Si Si O O O O Si O O O O O O O Si O Si O Si O Si Si O O Si O Si O O O O O Si O O Si O Si Si O O Si O O O O Si Si O O O Si O Si O O O O O O O O Si O Si Si O O O O O Hf O O Hf Hf Hf O O Hf O O O O O Hf O O Hf Hf Hf Hf O O O O O Hf O Hf O O O Hf O O O O O O O Hf Hf Hf Hf Hf O Hf Hf O O O O O O Hf O O Hf O O O Hf O O Hf O O O Y O O Ge O O O O O Ge Ge O O O O Y Ge Ge O O Ge O O", "tags": "10101110010010010110101010010010010000111011101000000100111001110110001011212111111121122221121212111121122121122222111111212111111121111221111111111111111111111111111", "positions_angstrom": [[3.356, 1.221, 10.215], [4.858, 1.587, 7.863], [5.031, 6.908, 9.75], [4.294, 5.002, 6.941], [0.228, 2.02, 13.048], [2.659, 0.754, 11.613], [1.747, 8.872, 13.175], [9.667, 4.363, 6.346], [8.791, 8.791, 8.489], [3.958, 0.791, 12.72], [9.619, 6.216, 8.009], [8.195, 3.984, 6.966], [4.199, 6.006, 10.776], [8.882, 0.385, 5.394], [7.023, 5.058, 6.61], [1.565, 1.852, 12.128], [2.601, 3.229, 6.13], [5.616, 0.798, 14.46], [8.047, 2.369, 10.77], [2.325, 1.642, 6.23], [0.225, 8.452, 12.646], [7.65, 1.052, 6.24], [1.723, 7.517, 14.343], [9.894, 7.629, 8.745], [7.513, 10.03, 15.746], [5.708, 5.776, 7.198], [1.197, 8.036, 6.47], [10.088, 4.153, 10.343], [0.794, 8.129, 8.067], [0.125, 5.529, 6.915], [5.928, 8.048, 10.574], [8.999, 10.402, 8.495], [2.305, 1.253, 7.834], [9.931, 5.969, 12.375], [0.942, 1.291, 5.488], [7.701, 0.554, 7.792], [5.988, 5.991, 8.786], [3.509, 1.893, 8.74], [7.293, 10.336, 11.473], [8.174, 7.901, 12.047], [3.416, 5.08, 11.846], [0.524, 9.231, 5.617], [6.833, 8.782, 11.734], [6.514, 0.823, 15.854], [10.283, 3.605, 12.828], [8.339, 3.732, 8.563], [0.262, 4.69, 11.699], [3.242, 3.494, 8.75], [4.696, 9.592, 7.306], [5.389, 7.23, 6.536], [7.774, 2.646, 6.187], [4.857, 0.524, 6.605], [4.173, 8.086, 7.214], [7.657, 4.928, 10.952], [3.883, 7.493, 8.708], [3.593, 0.827, 5.621], [8.472, 3.828, 10.146], [2.015, 9.801, 11.707], [9.746, 7.523, 11.843], [1.544, 5.079, 7.575], [6.196, 0.616, 5.707], [9.918, 5.314, 15.925], [4.061, 3.611, 11.929], [10.127, 7.424, 10.301], [0.556, 6.672, 5.849], [9.368, 0.314, 9.999], [1.811, 5.007, 11.512], [10.387, 0.167, 5.974], [2.803, 8.039, 6.353], [2.924, 4.26, 7.345], [8.527, 0.911, 11.241], [10.269, 0.291, 7.585], [4.958, 3.127, 21.416], [8.409, 1.304, 21.759], [6.08, 4.826, 22.722], [7.513, 7.197, 16.502], [1.805, 6.572, 23.699], [5.023, 6.597, 21.242], [7.262, 3.4, 19.978], [1.009, 7.028, 16.012], [3.542, 1.751, 17.944], [6.563, 2.808, 18.086], [9.508, 1.063, 12.531], [8.482, 8.241, 21.782], [9.49, 1.324, 23.476], [7.671, 6.43, 20.154], [2.929, 8.387, 20.03], [6.078, 1.326, 22.729], [8.276, 3.073, 23.823], [3.135, 8.324, 23.66], [6.968, 6.578, 22.104], [2.625, 1.288, 16.195], [3.575, 5.828, 13.261], [1.806, 10.07, 23.702], [4.071, 8.289, 21.85], [6.969, 3.075, 22.104], [8.84, 4.686, 19.703], [8.274, 6.568, 23.819], [2.226, 6.956, 17.851], [7.611, 1.084, 18.481], [7.427, 9.62, 20.148], [2.739, 1.431, 20.005], [9.492, 4.824, 23.464], [3.477, 8.629, 13.164], [5.926, 10.306, 18.997], [3.131, 1.322, 23.65], [0.054, 3.066, 22.76], [9.88, 8.168, 15.683], [6.969, 10.076, 22.107], [8.533, 4.693, 21.726], [2.578, 6.63, 21.831], [8.274, 10.07, 23.829], [0.053, 6.571, 22.763], [0.052, 10.07, 22.772], [6.078, 8.326, 22.73], [0.766, 4.819, 24.536], [4.05, 4.87, 21.822], [4.071, 1.407, 21.829], [1.745, 6.624, 19.834], [8.863, 8.024, 19.747], [4.973, 2.657, 13.402], [1.788, 9.04, 16.601], [9.491, 8.324, 23.472], [4.729, 7.066, 14.182], [3.133, 4.826, 23.648], [5.426, 8.574, 18.206], [9.998, 2.777, 19.095], [2.61, 10.11, 21.789], [4.498, 8.96, 15.397], [5.187, 1.733, 19.247], [3.733, 8.369, 17.24], [3.343, 10.195, 18.404], [0.765, 1.324, 24.546], [9.623, 0.807, 18.622], [2.049, 4.906, 16.059], [4.324, 6.391, 16.128], [0.558, 10.422, 19.656], [1.804, 3.071, 23.697], [0.764, 8.318, 24.544], [5.031, 10.112, 21.023], [1.511, 3.342, 20.012], [0.222, 7.785, 20.209], [2.929, 4.818, 20.008], [2.503, 3.07, 21.845], [0.617, 3.25, 16.336], [6.387, 6.206, 13.87], [4.599, 3.63, 17.471], [1.37, 10.609, 15.846], [9.466, 6.397, 18.37], [7.813, 4.498, 17.729], [1.97, 3.023, 18.108], [5.406, 0.697, 17.055], [5.93, 8.848, 13.119], [8.583, 5.871, 16.931], [2.261, 10.106, 19.923], [7.166, 2.263, 16.147], [0.457, 2.007, 14.63], [0.037, 0.836, 16.872], [4.276, 3.669, 14.884], [7.819, 4.931, 13.043], [8.438, 8.729, 16.429], [4.606, 9.91, 13.786], [8.92, 9.248, 18.05], [6.772, 3.141, 13.262], [3.799, 4.675, 16.209], [0.367, 4.997, 20.141], [1.477, 10.178, 14.167]]}, "run_times": ["melt and quench of 2 cells with the learned potential PET-MAD, 64 runs (167 atoms): 2,322 to 6,673 s each on 4 vCPUs (AMD EPYC, Intel Xeon).", "r²SCAN relaxation, 127 runs (167 atoms): 107 to 737 s each on 16 vCPUs (AMD EPYC, Intel Xeon).", "HSE06 single point, 4 runs (167 atoms): 471 to 529 s each on 16 vCPUs (AMD EPYC)."]}